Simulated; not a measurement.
{"material": "amorphous SiO₂/largely crystalline HfO₂ with an oxide layer of 75% V and 25% Ge", "family": "dipole layers between amorphous silica and largely crystalline hafnia", "design": {"dopant": "Ge", "codopant": "V", "share": 75}, "added_cations_1e14_per_cm2": {"Ge": 1.81, "V": 5.44}, "method": "Learned potentials made this structure. NEP89 quenched the two films, and PET-MAD relaxed them, and then, with every mass set to 25 u, melted the middle of the stack at 5000 K, held it at 3200 K for 4.5 ps, cooled it to 1400 K in 9 ps and then to 100 K, and relaxed it. r²SCAN at 500 eV (PAW, Γ point, dipole correction) then relaxed it for up to 12 steps, towards 0.12 eV/Å. Atoms tagged 0 stayed where the potentials put them, and those tagged 2 moved as one body. The undoped stacks' and crystalline oxides' values were calculated beforehand in the DFT code, with the same PAW files. A threshold shift is the vacuum step of a blank, which is the same stack with a layer of HfO₂, less this stack's.", "check_against_measurements": "This method missed its check: for six elements, differences between mean shifts were 0.32 V off, where 0.25 was allowed and predicting no change gives 0.44. That supports a large change's direction, and not its size. The other quantities are unchecked. No measured shift was compared for Ge. No measured shift was compared for V.", "limits": "There is no silicon channel, gate metal or fixed charge, and the layer was put at the interface by hand. The potentials have no explicit long-range electrostatics. PET-MAD's energies favour large dipoles more than r²SCAN's do, so it probably exaggerates differences between layers. The slab's free faces can set its gap. The melt's height is fixed by an assumed volume for each oxide, which the added thickness mostly repeats.", "note": "This is one small glass. Its step scatters from glass to glass by 0.6 to 1.2 V, depending on the layer, so only the mean of many is a prediction. A state's shares are as the DFT code divides it among the atoms, and another division would give other shares.", "zero_of_the_shifts": "The blank only adds HfO₂ to HfO₂, which should shift nothing, yet its vacuum step lies 0.26 ± 0.05 V from that of the stack with no layer, for an unknown cause. So the zero of these shifts is unsure by about that much, and those from the blank were mostly more negative than the measured ones.", "threshold_shift_of_all_cells_V": {"mean": -0.283, "standard_error": 0.065, "cells": 126, "mean_from_the_stack_with_no_layer": -0.012}, "r2SCAN": {"vacuum_step_hafnia_less_silica_eV": -0.416, "slab_gap_eV": 1.461, "highest_filled_state_shares": {"Si": 0.0, "O": 0.95, "Hf": 0.05, "V": 0.0, "Ge": 0.0}, "lowest_empty_state_shares": {"Si": 0.02, "O": 0.28, "Hf": 0.0, "V": 0.69, "Ge": 0.01}, "threshold_shift_V": -1.11, "largest_force_left_eV_per_angstrom": 0.529, "dopants": {"Ge": {"effective_coordination_number": 4.42, "oxygen_bond_angstrom": 1.777, "share_of_its_oxygens_on_Si": 0.44, "share_of_its_oxygens_on_Hf": 0.33}, "V": {"effective_coordination_number": 4.05, "oxygen_bond_angstrom": 1.748, "share_of_its_oxygens_on_Si": 0.26, "share_of_its_oxygens_on_Hf": 0.63}}, "Si_O_Si_bridges": 40, "oxygens_on_one_Si": 16, "O_O_bonds": 0}, "structure_from_the_learned_potentials": {"cell_angstrom": [10.5, 10.5, 30.0], "elements": "Si Si O O Si O Si O Si Si O O O O O O Si O O Si O O Si O O O O O Si O O O O Si O O Si Si O O Si O Si Si O O Si Si O O O O O O Si O O O O O O O Si O O Si O Si Si O O Si O O O Hf Hf O Hf Hf O Hf Hf O O O O O O Hf O O O O O O O O O Hf Hf O O O Hf Hf O O O Hf O O O O Hf O Hf O O Hf Hf O Hf Hf Hf Hf O O O O O Hf O Hf O O O O O Hf O O O Hf O O O O V V V O O O O O O O V O V O O O Ge O O Ge O O V", "tags": "101011110001111000100001101100000001100111100011101010011100011000010001112212221112122122111221222121121112122221211122121121211122221121211122111111111111111111111111111", "positions_angstrom": [[0.829, 4.214, 11.891], [3.743, 7.962, 6.294], [9.52, 7.761, 12.853], [6.683, 7.696, 8.189], [9.152, 6.384, 11.995], [1.22, 7.764, 9.647], [4.98, 0.044, 11.971], [2.716, 5.624, 9.334], [7.82, 4.75, 7.347], [2.595, 2.684, 7.624], [5.491, 1.182, 6.46], [7.544, 2.628, 17.374], [4.88, 5.732, 12.519], [3.931, 9.652, 12.824], [5.831, 9.854, 10.701], [7.615, 5.301, 8.866], [2.109, 6.927, 8.604], [10.08, 1.79, 8.46], [6.128, 6.853, 10.566], [6.416, 6.373, 9.074], [4.412, 10.348, 8.423], [3.906, 3.559, 7.943], [4.159, 0.345, 6.886], [5.965, 0.777, 12.981], [6.224, 7.881, 13.087], [9.396, 4.462, 7.184], [2.773, 7.64, 14.384], [4.297, 1.115, 10.885], [6.806, 7.455, 6.577], [1.114, 6.364, 7.472], [6.284, 1.548, 8.957], [2.072, 2.208, 9.06], [2.573, 7.153, 5.442], [4.028, 4.717, 9.064], [5.128, 5.672, 8.411], [9.312, 6.811, 10.426], [10.114, 7.989, 9.67], [6.64, 1.864, 7.392], [7.368, 5.939, 6.322], [2.347, 4.738, 12.012], [7.3, 0.816, 13.898], [10.319, 5.367, 12.364], [9.369, 7.436, 17.128], [9.496, 8.738, 6.649], [3.752, 9.564, 5.994], [1.523, 3.654, 6.95], [2.694, 9.073, 13.697], [0.552, 2.253, 9.677], [4.432, 4.118, 10.517], [0.493, 5.216, 5.254], [7.678, 5.836, 12.316], [6.892, 3.44, 7.114], [7.906, 9.805, 14.04], [9.544, 8.254, 8.211], [1.056, 6.641, 5.88], [9.953, 9.274, 10.692], [0.078, 1.287, 10.902], [0.436, 3.74, 10.369], [3.296, 7.754, 7.859], [2.926, 1.389, 6.733], [8.011, 1.134, 6.994], [5.864, 8.607, 15.795], [3.962, 4.487, 12.03], [10.473, 7.84, 5.697], [5.292, 7.533, 5.962], [9.605, 1.288, 6.966], [10.063, 10.273, 6.584], [5.234, 0.498, 9.658], [0.107, 3.94, 6.246], [7.954, 8.522, 6.107], [10.096, 2.412, 5.858], [6.211, 6.575, 12.154], [5.18, 2.262, 18.833], [0.237, 7.06, 16.37], [2.103, 4.059, 22.929], [8.822, 0.558, 24.311], [5.114, 0.668, 20.239], [4.821, 7.564, 22.735], [3.576, 0.56, 24.32], [6.237, 2.309, 23.21], [2.197, 1.834, 17.337], [7.84, 9.211, 18.774], [1.677, 2.33, 19.178], [10.073, 4.062, 22.724], [0.761, 2.282, 21.074], [10.072, 0.561, 22.728], [4.872, 2.313, 24.687], [5.932, 9.387, 21.048], [4.822, 0.564, 22.732], [0.989, 5.81, 23.21], [0.786, 4.285, 19.279], [8.811, 9.206, 20.634], [8.836, 2.296, 20.625], [10.07, 7.561, 22.725], [2.102, 7.562, 22.93], [3.153, 0.663, 19.972], [10.12, 2.312, 24.685], [7.68, 9.311, 24.734], [7.679, 5.806, 24.739], [5.158, 7.504, 20.596], [6.236, 9.31, 23.212], [4.366, 0.356, 16.265], [3.7, 6.017, 20.267], [2.429, 2.31, 24.746], [10.209, 7.559, 20.593], [9.846, 0.509, 20.656], [6.107, 5.722, 21.071], [2.43, 9.311, 24.745], [6.702, 7.506, 19.185], [3.574, 7.56, 24.322], [7.351, 0.56, 22.919], [4.822, 4.067, 22.735], [2.102, 0.56, 22.932], [0.692, 0.417, 19.157], [0.989, 2.31, 23.214], [5.848, 2.335, 21.141], [5.761, 1.752, 16.938], [8.794, 6.079, 20.416], [10.121, 9.306, 24.685], [8.825, 7.556, 24.311], [9.841, 4.178, 20.676], [7.678, 2.308, 24.733], [4.54, 9.008, 17.282], [2.096, 9.472, 19.37], [0.988, 9.309, 23.213], [2.22, 6.592, 16.002], [7.352, 4.06, 22.92], [2.488, 9.64, 17.358], [8.249, 4.114, 19.333], [0.88, 9.3, 21.099], [7.348, 7.558, 22.927], [3.574, 4.06, 24.321], [10.12, 5.807, 24.682], [8.825, 4.057, 24.309], [9.685, 7.998, 18.657], [1.542, 7.385, 19.436], [4.871, 5.811, 24.696], [2.605, 2.041, 14.865], [2.428, 5.811, 24.741], [4.995, 4.006, 20.282], [7.989, 7.038, 14.944], [4.029, 8.675, 19.327], [4.873, 9.312, 24.691], [6.234, 5.808, 23.218], [6.013, 4.957, 18.654], [4.751, 3.236, 15.988], [2.608, 4.822, 15.122], [2.394, 5.488, 17.89], [10.421, 9.142, 12.352], [7.074, 8.316, 14.63], [2.126, 5.632, 19.493], [6.899, 1.354, 15.328], [8.37, 8.714, 16.849], [8.464, 0.596, 18.962], [1.568, 8.795, 12.461], [0.763, 5.796, 21.152], [5.995, 10.272, 18.342], [8.359, 1.791, 13.035], [3.539, 3.413, 14.826], [3.793, 7.265, 16.881], [7.473, 5.736, 18.999], [10.328, 0.068, 13.276], [4.213, 3.372, 13.178], [0.53, 2.988, 12.943], [2.596, 0.624, 16.15], [10.122, 2.529, 18.162], [3.097, 3.649, 19.895], [10.012, 1.647, 12.537], [2.078, 10.119, 14.761], [8.359, 6.131, 17.559], [8.572, 2.388, 18.662]]}, "structure_after_r2SCAN": {"cell_angstrom": [10.5, 10.5, 30.0], "elements": "Si Si O O Si O Si O Si Si O O O O O O Si O O Si O O Si O O O O O Si O O O O Si O O Si Si O O Si O Si Si O O Si Si O O O O O O Si O O O O O O O Si O O Si O Si Si O O Si O O O Hf Hf O Hf Hf O Hf Hf O O O O O O Hf O O O O O O O O O Hf Hf O O O Hf Hf O O O Hf O O O O Hf O Hf O O Hf Hf O Hf Hf Hf Hf O O O O O Hf O Hf O O O O O Hf O O O Hf O O O O V V V O O O O O O O V O V O O O Ge O O Ge O O V", "tags": "101011110001111000100001101100000001100111100011101010011100011000010001112212221112122122111221222121121112122221211122121121211122221121211122111111111111111111111111111", "positions_angstrom": [[0.976, 4.095, 11.896], [3.743, 7.962, 6.294], [9.471, 7.508, 12.862], [6.683, 7.696, 8.189], [9.284, 6.195, 11.902], [1.245, 7.837, 9.612], [5.102, -0.245, 11.901], [2.717, 5.627, 9.355], [7.82, 4.75, 7.347], [2.595, 2.684, 7.624], [5.491, 1.182, 6.46], [8.234, 2.273, 17.154], [5.058, 5.524, 12.529], [3.956, 9.303, 12.539], [5.943, 9.719, 10.556], [7.615, 5.301, 8.866], [2.109, 6.927, 8.604], [10.08, 1.79, 8.46], [6.177, 6.8, 10.588], [6.416, 6.373, 9.074], [4.412, 10.348, 8.423], [3.906, 3.559, 7.943], [4.159, 0.345, 6.886], [6.144, 0.247, 13.013], [6.535, 7.61, 13.104], [9.396, 4.462, 7.184], [2.994, 7.183, 13.964], [4.441, 0.972, 10.959], [6.806, 7.455, 6.577], [1.114, 6.364, 7.472], [6.284, 1.548, 8.957], [2.072, 2.208, 9.06], [2.573, 7.153, 5.442], [4.028, 4.717, 9.064], [5.128, 5.672, 8.411], [9.435, 6.706, 10.359], [10.131, 7.999, 9.693], [6.64, 1.864, 7.392], [7.368, 5.939, 6.322], [2.529, 4.496, 12.04], [7.636, 0.462, 13.632], [10.54, 5.316, 12.32], [10.119, 7.13, 16.954], [9.496, 8.738, 6.649], [3.752, 9.564, 5.994], [1.523, 3.654, 6.95], [2.793, 8.699, 13.513], [0.576, 2.206, 9.67], [4.523, 4.049, 10.442], [0.493, 5.216, 5.254], [7.826, 5.534, 12.126], [6.892, 3.44, 7.114], [8.456, 9.511, 13.578], [9.544, 8.254, 8.211], [1.056, 6.641, 5.88], [9.886, 9.175, 10.853], [0.264, 1.164, 10.85], [0.467, 3.67, 10.393], [3.296, 7.754, 7.859], [2.926, 1.389, 6.733], [8.011, 1.134, 6.994], [6.679, 8.453, 15.682], [4.143, 4.296, 11.995], [10.473, 7.84, 5.697], [5.292, 7.533, 5.962], [9.605, 1.288, 6.966], [10.063, 10.273, 6.584], [5.296, 0.441, 9.646], [0.107, 3.94, 6.246], [7.954, 8.522, 6.107], [10.096, 2.412, 5.858], [6.387, 6.341, 12.123], [5.873, 2.018, 18.632], [0.921, 6.695, 16.141], [2.936, 3.806, 22.699], [9.656, 0.305, 24.081], [5.922, 0.427, 20.051], [5.654, 7.311, 22.505], [4.409, 0.307, 24.09], [7.07, 2.057, 22.98], [2.98, 1.543, 17.129], [8.607, 8.947, 18.514], [2.459, 2.084, 18.946], [10.906, 3.809, 22.495], [1.549, 2.065, 20.835], [10.905, 0.308, 22.498], [5.705, 2.06, 24.457], [6.73, 9.128, 20.804], [5.655, 0.311, 22.503], [1.822, 5.557, 22.98], [1.57, 4.027, 18.994], [9.581, 8.933, 20.383], [9.621, 2.019, 20.365], [10.904, 7.308, 22.496], [2.935, 7.309, 22.7], [3.973, 0.372, 19.813], [10.953, 2.06, 24.455], [8.513, 9.058, 24.504], [8.512, 5.553, 24.51], [5.978, 7.239, 20.364], [7.07, 9.057, 22.982], [5.0, -0.005, 16.048], [4.528, 5.73, 20.098], [3.262, 2.057, 24.516], [10.996, 7.287, 20.371], [10.618, 0.231, 20.43], [6.964, 5.457, 20.819], [3.263, 9.058, 24.515], [7.492, 7.249, 18.948], [4.407, 7.307, 24.092], [8.184, 0.307, 22.689], [5.655, 3.815, 22.505], [2.935, 0.307, 22.702], [1.495, 0.173, 18.975], [1.822, 2.057, 22.984], [6.682, 2.098, 20.908], [6.435, 1.377, 16.776], [9.605, 5.785, 20.215], [10.954, 9.053, 24.455], [9.658, 7.304, 24.082], [10.658, 3.878, 20.44], [8.511, 2.055, 24.504], [5.204, 8.691, 17.073], [2.887, 9.207, 19.236], [1.821, 9.056, 22.984], [2.846, 6.224, 15.706], [8.185, 3.807, 22.69], [3.183, 9.342, 17.25], [9.076, 3.829, 19.057], [1.632, 9.055, 20.897], [8.181, 7.305, 22.697], [4.407, 3.807, 24.091], [10.954, 5.554, 24.452], [9.658, 3.804, 24.08], [10.47, 7.762, 18.432], [2.333, 7.141, 19.304], [5.704, 5.558, 24.467], [3.172, 1.548, 14.619], [3.262, 5.558, 24.511], [5.764, 3.761, 20.092], [8.262, 6.488, 14.865], [4.8, 8.323, 19.081], [5.706, 9.06, 24.461], [7.068, 5.555, 22.988], [6.791, 4.672, 18.465], [5.367, 2.786, 15.713], [3.149, 4.363, 15.011], [3.21, 5.363, 17.699], [10.237, 9.076, 12.56], [7.682, 7.92, 14.464], [2.932, 5.346, 19.31], [7.512, 0.918, 15.133], [9.147, 8.383, 16.558], [9.274, 0.311, 18.704], [1.376, 8.576, 12.596], [1.589, 5.495, 20.911], [6.739, 10.038, 18.106], [8.457, 1.52, 12.658], [4.071, 2.96, 14.657], [4.465, 7.09, 16.302], [8.253, 5.435, 18.85], [10.668, 0.11, 13.354], [4.582, 3.085, 12.97], [0.618, 2.903, 12.951], [3.216, 0.242, 15.981], [10.889, 2.25, 17.856], [3.845, 3.447, 19.672], [10.19, 1.529, 12.47], [2.482, 9.63, 14.784], [9.122, 5.853, 17.395], [9.353, 2.102, 18.39]]}, "run_times": ["melt and quench of 2 cells with the learned potential PET-MAD, 64 runs (171 atoms): 2,425 to 5,981 s each on 4 vCPUs (AMD EPYC, Intel Xeon).", "r²SCAN relaxation, 128 runs (171 atoms): 120 to 1,253 s each on 16 vCPUs (AMD EPYC, Intel Xeon).", "HSE06 single point, 4 runs (171 atoms): 640 to 1,909 s each on 16 vCPUs (AMD EPYC, Intel Xeon)."]}